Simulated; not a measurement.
{"material": "amorphous SiO₂/largely crystalline HfO₂ with an oxide layer of 50% Dy and 50% In, at 3.6×10¹⁴ cations/cm²", "family": "thinner and thicker dipole layers between amorphous silica and largely crystalline hafnia", "design": {"dopant": "Dy", "codopant": "In", "share": 50, "cations": 4}, "added_cations_1e14_per_cm2": {"Dy": 1.81, "In": 1.81}, "method": "Learned potentials made this structure. NEP89 quenched the two films, and PET-MAD relaxed them, and then, with every mass set to 25 u, melted the middle of the stack at 5000 K, held it at 3200 K for 4.5 ps, cooled it to 1400 K in 9 ps and then to 100 K, and relaxed it. r²SCAN in our DFT code at 500 eV (PAW, Γ point, dipole correction) then relaxed it for up to 12 steps, towards 0.12 eV/Å. Atoms tagged 0 stayed where the potentials put them, and those tagged 2 moved as one body. The undoped stacks' and crystalline oxides' values were calculated beforehand in our DFT code, with the same PAW files. A threshold shift is the vacuum step of a blank, which is the same stack with a layer of HfO₂, less this stack's. The learned potential is poor for open 4f shells, so it melted Y in place of Dy, and only the DFT relaxation tells the two apart. There Dy is trivalent, with its 4f electrons held in the core, so their levels are left out of the gap. The blank's layer has as many cations as this one. What HSE06 adds to the blank is taken from a blank with eight. No cell was tested for whether bonds still join the silica to the hafnia.", "check_against_measurements": "At this dose the method failed its check. With La, Al and Y, mean shifts from the blank were 0.165 V off, where predicting no shift gives 0.166, though the three came out in the measured order. From the stack with no layer, which wasn't the check's zero, they were 0.05 V off. The measured values were interpolated or scaled from other doses, and the other elements and quantities are unchecked at this one. Measured with Dy alone, in other stacks: about −0.25 V from a 1 nm cap, of which an unknown share reached the interface (Van Elshocht et al., Journal of Vacuum Science and Technology B 27, 209, 2009). No measured shift was compared for In.", "limits": "There is no silicon channel, gate metal or fixed charge, and the layer was put at the interface by hand. The potentials have no explicit long-range electrostatics. PET-MAD's energies favour large dipoles more than r²SCAN's do, so it probably exaggerates differences between layers. The slab's free faces can set its gap. The melt's height is fixed by an assumed volume for each oxide, which the added thickness mostly repeats.", "note": "This is one small glass. Its step scatters from glass to glass by 0.6 to 1.2 V, depending on the layer, so only the mean of many is a prediction. A state's shares are as our DFT code divides it among the atoms, and another division would give other shares.", "caution": "Some of these results are doubtful; see the notes after them.", "zero_of_the_shifts": "The blank only adds HfO₂ to HfO₂, which should shift nothing, yet its vacuum step lies 0.21 ± 0.05 V from that of the stack with no layer, for an unknown cause. So the zero of these shifts is unsure by about that much, and those from the blank were mostly more negative than the measured ones. This layer's mean shift is negative from the blank and positive from the stack with no layer, so the calculation doesn't show which way it moves a threshold.", "threshold_shift_of_all_cells_V": {"mean": -0.118, "standard_error": 0.064, "cells": 128, "mean_from_the_stack_with_no_layer": 0.095}, "r2SCAN": {"vacuum_step_hafnia_less_silica_eV": 0.048, "slab_gap_eV": 3.265, "highest_filled_state_shares": {"Si": 0.0, "O": 0.96, "Hf": 0.04, "In": 0.0, "Dy": 0.0}, "lowest_empty_state_shares": {"Si": 0.09, "O": 0.56, "Hf": 0.09, "In": 0.24, "Dy": 0.02}, "threshold_shift_V": -1.58, "largest_force_left_eV_per_angstrom": 0.623, "dopants": {"Dy": {"effective_coordination_number": 4.85, "oxygen_bond_angstrom": 2.264, "share_of_its_oxygens_on_Si": 0.5, "share_of_its_oxygens_on_Hf": 0.5}, "In": {"effective_coordination_number": 4.31, "oxygen_bond_angstrom": 2.1, "share_of_its_oxygens_on_Si": 0.44, "share_of_its_oxygens_on_Hf": 0.78}}, "Si_O_Si_bridges": 43, "oxygens_on_one_Si": 10, "O_O_bonds": 0}, "structure_from_the_learned_potentials": {"cell_angstrom": [10.5, 10.5, 28.0], "elements": "Si O O Si O O O O O O O O O O Si O O O O Si O Si O Si O O O Si O O Si O Si Si O O O O O Si O O Si Si Si Si Si O O O O O O Si Si O O O Si Si Si Si O O O O O O Si Si O O O O Hf O O Hf Hf O O Hf O O O O O Hf Hf O O Hf Hf O O Hf O O O O O Hf O O O Hf Hf Hf O O Hf O O O Hf O O O O O O O O Hf O Hf Hf Hf Hf O O O O O O O O Hf Hf Hf Hf O O O O In O O Dy O In O Dy O", "tags": "1001111100110100100000001010110110011001000101000001100100111100111110012212212222211111122211212111212122211212122211221122112121112212122211111111111111", "positions_angstrom": [[5.167, 5.557, 9.991], [6.033, 1.217, 6.462], [3.886, 8.082, 8.778], [2.835, 2.554, 11.727], [0.5, 8.874, 12.167], [1.59, 6.444, 11.753], [9.545, 0.024, 10.646], [6.159, 4.471, 10.73], [4.447, 2.524, 8.189], [1.002, 2.716, 5.426], [1.936, 1.584, 12.655], [4.241, 2.841, 12.437], [8.086, 0.843, 8.148], [1.611, 8.138, 9.958], [3.244, 1.565, 8.719], [6.092, 9.52, 7.995], [1.926, 3.901, 11.571], [9.304, 9.105, 8.197], [6.905, 5.936, 6.191], [1.547, 9.244, 6.029], [5.449, 5.414, 8.441], [9.769, 4.477, 8.658], [0.288, 3.91, 7.558], [2.596, 6.413, 6.152], [5.006, 0.232, 12.839], [10.462, 9.365, 5.75], [7.653, 8.986, 10.223], [6.982, 0.121, 7.165], [7.354, 2.382, 11.576], [3.528, 5.452, 10.245], [2.14, 1.703, 6.04], [8.367, 4.894, 11.998], [4.506, 9.223, 12.996], [4.805, 9.402, 8.966], [7.857, 9.764, 6.096], [8.746, 3.666, 9.656], [3.175, 8.658, 12.167], [8.753, 5.523, 7.968], [1.642, 5.239, 5.554], [3.759, 8.635, 16.049], [5.622, 3.816, 6.29], [9.032, 7.354, 6.133], [8.516, 5.862, 6.404], [0.747, 1.778, 13.744], [4.952, 2.414, 6.638], [9.756, 9.934, 12.224], [9.152, 8.893, 6.562], [4.192, 6.049, 6.133], [2.104, 0.169, 5.488], [2.278, 7.878, 5.447], [9.487, 4.816, 5.543], [2.914, 1.903, 10.242], [9.927, 5.343, 16.651], [5.515, 5.344, 6.805], [2.284, 7.912, 8.53], [5.235, 9.522, 10.493], [2.138, 6.531, 7.707], [2.01, 1.713, 7.676], [8.633, 10.056, 9.347], [1.766, 8.07, 11.576], [1.886, 5.237, 10.675], [7.714, 3.831, 10.941], [3.814, 0.082, 8.556], [1.738, 9.137, 7.633], [0.539, 5.1, 9.707], [10.212, 0.53, 13.432], [5.909, 6.931, 10.513], [5.034, 8.381, 17.02], [6.326, 8.433, 10.983], [0.465, 4.179, 5.968], [3.65, 2.209, 5.691], [5.874, 8.261, 12.58], [7.253, 10.076, 22.508], [2.006, 3.065, 22.525], [6.808, 8.485, 18.269], [2.006, 10.069, 22.513], [4.449, 6.562, 22.574], [10.068, 8.255, 18.433], [5.878, 3.065, 21.034], [9.693, 3.069, 22.571], [7.253, 3.072, 22.501], [0.633, 10.07, 21.042], [9.695, 6.572, 22.565], [4.72, 4.262, 16.314], [0.293, 8.074, 16.625], [5.727, 10.145, 18.903], [2.639, 1.786, 17.766], [6.024, 1.98, 13.0], [9.493, 4.81, 18.551], [2.005, 6.572, 22.524], [4.449, 3.06, 22.569], [0.635, 3.071, 21.05], [1.233, 6.228, 16.22], [7.718, 8.546, 16.355], [10.018, 4.82, 20.756], [8.097, 6.423, 16.186], [2.042, 8.317, 20.562], [9.686, 0.789, 16.824], [7.098, 1.448, 14.675], [2.747, 9.758, 16.597], [7.29, 8.319, 20.557], [2.691, 3.997, 18.677], [10.016, 8.321, 20.75], [0.417, 6.47, 18.96], [2.045, 4.822, 20.569], [8.548, 8.32, 22.139], [3.297, 1.312, 22.147], [6.413, 3.15, 15.985], [3.343, 5.788, 18.393], [7.291, 4.827, 20.552], [4.752, 1.279, 18.098], [4.448, 10.062, 22.572], [8.48, 6.909, 18.239], [9.694, 10.07, 22.564], [8.544, 1.32, 22.136], [7.288, 1.32, 20.55], [0.673, 10.021, 18.825], [5.94, 6.692, 18.741], [10.017, 1.323, 20.752], [4.762, 1.313, 20.75], [4.738, 1.702, 16.095], [4.624, 3.04, 18.922], [4.767, 4.816, 20.759], [3.297, 8.312, 22.147], [8.76, 3.045, 18.93], [4.796, 6.174, 17.147], [8.545, 4.82, 22.139], [8.448, 1.202, 18.513], [5.879, 10.066, 21.039], [0.712, 3.552, 18.917], [1.481, 1.56, 15.215], [8.496, 9.643, 18.715], [2.041, 1.324, 20.562], [4.765, 8.314, 20.756], [6.286, 3.79, 14.015], [7.255, 6.571, 22.518], [3.157, 7.109, 16.061], [0.636, 6.57, 21.047], [5.884, 6.566, 21.044], [3.3, 4.813, 22.152], [1.256, 0.453, 17.16], [6.192, 6.369, 15.444], [8.556, 6.221, 14.252], [1.021, 5.996, 14.368], [10.433, 3.127, 13.692], [10.05, 5.071, 13.351], [7.53, 4.542, 16.896], [6.796, 1.677, 17.522], [6.627, 5.871, 13.384], [8.464, 9.4, 12.996], [3.074, 2.878, 15.781], [4.236, 8.93, 14.541], [8.414, 10.269, 15.067], [2.02, 4.353, 16.699]]}, "structure_after_r2SCAN": {"cell_angstrom": [10.5, 10.5, 28.0], "elements": "Si O O Si O O O O O O O O O O Si O O O O Si O Si O Si O O O Si O O Si O Si Si O O O O O Si O O Si Si Si Si Si O O O O O O Si Si O O O Si Si Si Si O O O O O O Si Si O O O O Hf O O Hf Hf O O Hf O O O O O Hf Hf O O Hf Hf O O Hf O O O O O Hf O O O Hf Hf Hf O O Hf O O O Hf O O O O O O O O Hf O Hf Hf Hf Hf O O O O O O O O Hf Hf Hf Hf O O O O In O O Dy O In O Dy O", "tags": "1001111100110100100000001010110110011001000101000001100100111100111110012212212222211111122211212111212122211212122211221122112121112212122211111111111111", "positions_angstrom": [[5.114, 5.561, 9.986], [6.033, 1.217, 6.462], [3.886, 8.082, 8.778], [2.42, 2.403, 11.703], [0.18, 8.646, 12.017], [1.582, 6.399, 11.709], [9.417, 0.004, 10.562], [5.987, 4.357, 10.694], [4.447, 2.524, 8.189], [1.002, 2.716, 5.426], [1.274, 1.405, 12.238], [3.562, 2.651, 12.837], [8.086, 0.843, 8.148], [1.439, 8.056, 9.856], [3.244, 1.565, 8.719], [6.092, 9.52, 7.995], [1.712, 3.832, 11.461], [9.304, 9.105, 8.197], [6.905, 5.936, 6.191], [1.547, 9.244, 6.029], [5.449, 5.414, 8.441], [9.769, 4.477, 8.658], [0.288, 3.91, 7.558], [2.596, 6.413, 6.152], [4.652, 0.264, 12.465], [10.462, 9.365, 5.75], [7.596, 8.865, 10.028], [6.982, 0.121, 7.165], [7.076, 2.162, 11.253], [3.472, 5.41, 10.216], [2.14, 1.703, 6.04], [8.179, 4.616, 11.905], [4.206, 9.264, 12.783], [4.805, 9.402, 8.966], [7.857, 9.764, 6.096], [8.683, 3.59, 9.542], [2.915, 8.704, 11.936], [8.753, 5.523, 7.968], [1.642, 5.239, 5.554], [3.297, 8.582, 15.708], [5.622, 3.816, 6.29], [9.032, 7.354, 6.133], [8.516, 5.862, 6.404], [0.233, 1.482, 13.498], [4.952, 2.414, 6.638], [9.424, 9.676, 11.998], [9.152, 8.893, 6.562], [4.192, 6.049, 6.133], [2.104, 0.169, 5.488], [2.278, 7.878, 5.447], [9.487, 4.816, 5.543], [2.951, 1.887, 10.261], [9.497, 5.113, 16.084], [5.515, 5.344, 6.805], [2.284, 7.912, 8.53], [5.281, 9.463, 10.471], [2.138, 6.531, 7.707], [2.01, 1.713, 7.676], [8.538, 10.027, 9.277], [1.546, 7.992, 11.468], [1.81, 5.208, 10.647], [7.575, 3.635, 10.785], [3.814, 0.082, 8.556], [1.738, 9.137, 7.633], [0.467, 5.136, 9.67], [9.735, 0.173, 13.298], [5.945, 6.853, 10.693], [4.625, 8.183, 16.538], [6.402, 8.466, 11.124], [0.465, 4.179, 5.968], [3.65, 2.209, 5.691], [5.564, 8.279, 12.606], [6.657, 9.821, 21.941], [1.409, 2.81, 21.959], [6.302, 8.24, 17.83], [1.409, 9.814, 21.947], [3.852, 6.307, 22.008], [9.572, 8.046, 17.904], [5.281, 2.81, 20.467], [9.096, 2.814, 22.005], [6.656, 2.817, 21.935], [0.036, 9.815, 20.475], [9.098, 6.317, 21.999], [4.325, 4.133, 15.825], [-0.196, 7.782, 16.122], [5.21, 9.894, 18.374], [2.246, 1.62, 17.424], [5.716, 1.912, 12.721], [8.904, 4.548, 17.986], [1.409, 6.317, 21.957], [3.852, 2.805, 22.003], [0.038, 2.816, 20.484], [0.924, 5.971, 16.03], [7.291, 8.352, 15.93], [9.422, 4.565, 20.189], [7.697, 6.294, 15.744], [1.445, 8.062, 19.995], [9.226, 0.611, 16.369], [6.74, 1.282, 14.268], [2.363, 9.64, 16.481], [6.693, 8.064, 19.99], [2.166, 3.669, 18.092], [9.42, 8.066, 20.183], [-0.092, 6.206, 18.359], [1.448, 4.567, 20.002], [7.951, 8.065, 21.572], [2.701, 1.057, 21.58], [6.009, 2.997, 15.674], [2.587, 5.569, 17.574], [6.695, 4.572, 19.986], [4.276, 1.047, 17.575], [3.852, 9.807, 22.005], [7.971, 6.678, 17.794], [9.098, 9.815, 21.998], [7.948, 1.065, 21.569], [6.692, 1.066, 19.983], [0.104, 9.816, 18.315], [5.349, 6.426, 18.223], [9.42, 1.068, 20.185], [4.165, 1.058, 20.184], [4.316, 1.578, 15.611], [4.302, 2.837, 18.35], [4.17, 4.561, 20.192], [2.701, 8.057, 21.581], [8.226, 2.812, 18.513], [4.286, 6.024, 16.588], [7.948, 4.565, 21.572], [7.99, 0.96, 18.102], [5.282, 9.811, 20.473], [0.191, 3.25, 18.323], [1.142, 1.261, 14.832], [7.979, 9.407, 18.23], [1.445, 1.07, 19.995], [4.169, 8.059, 20.19], [5.974, 3.674, 13.694], [6.658, 6.316, 21.951], [2.707, 7.075, 15.496], [0.039, 6.316, 20.48], [5.287, 6.311, 20.478], [2.704, 4.558, 21.585], [0.833, 0.401, 16.794], [5.811, 6.171, 15.029], [8.224, 6.262, 13.825], [0.849, 5.628, 14.13], [9.833, 2.772, 13.511], [9.692, 4.787, 13.441], [7.189, 4.355, 16.542], [6.383, 1.396, 17.021], [6.342, 5.712, 12.949], [7.983, 9.103, 12.486], [2.786, 2.796, 14.952], [3.735, 9.234, 14.308], [7.978, 10.08, 14.77], [1.536, 3.886, 16.134]]}, "notes_on_the_results": {"known_limit": "Where our DFT code holds a lanthanide's 4f shell in the core, it uses pslibrary's PAW files with an added f projector. That projector was set by agreement with VASP, so a repeat in VASP isn't wholly independent. "}, "run_times": ["melt and quench of 2 cells with the learned potential PET-MAD, 64 runs (154 atoms): 1,740 to 5,097 s each on 4 vCPUs (AMD EPYC, Intel Xeon).", "r²SCAN relaxation in our DFT code, 128 runs (154 atoms): 79 to 1,364 s each on 16 vCPUs (AMD EPYC, Intel Xeon).", "HSE06 single point in our DFT code, 4 runs (154 atoms): 399 to 471 s each on 16 vCPUs (AMD EPYC)."]}